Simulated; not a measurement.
{"reaction": "[ZnCl(NEt2)]2 → 2 ZnCl(NEt2)", "what": "Splitting the dimer of chloro(diethylamido)zinc, in the gas", "ligands": {"NEt2": "diethylamido"}, "about": "Each species is calculated as one uncharged molecule in vacuum, in its lowest form found, whatever its form in a real solid, liquid or vapour. Molecules are chosen to fill series, and some have never been made.", "series": ["Splitting the dimer of Zn(NEt2)Z, in the gas", "Splitting the dimer of ZnClZ, in the gas"], "method": {"program": "The DFT code, in Gaussian basis sets, with all electrons and scalar relativity (X2C).", "structures": "Shapes, conformers and spins were searched with the learned potential OrbMol-v2. The lowest few of each spin were then relaxed in PBE0-D3(BJ), which also gave the harmonic vibrations. That used x2c-TZVPPall on C and H, and the energies' basis on other atoms.", "energies": "Single points on those structures, each with a search for lower electronic states, in x2c-TZVPPall (quadruple zeta from K on) with added diffuse functions, and with no counterpoise correction. Open shells are unrestricted, and so is a singlet where that lowers it. Each species has the spin that is lowest in ωB97M-V, which is the main method. ωB97M(2) is a double hybrid.", "CCSD(T)": "On restricted Hartree–Fock orbitals, in x2c-TZVPPall, plus MP2's change on going to x2c-QZVPPall with added diffuse functions. Hf to Hg instead have cc-pwCVTZ-PP and cc-pwCVQZ-PP, with core potentials. The valence is correlated, with any shells just under it, and the rest is frozen. It isn't extrapolated to a complete basis.", "thermal_terms": "An ideal gas at 1 bar, of rigid rotors with PBE0-D3(BJ)'s unscaled harmonic vibrations. The entropy of modes under about 100 cm⁻¹ is damped by Grimme's formula. Only one conformer counts, so entropies and free energies of floppy molecules are rough. All the methods share these terms, and the spin–orbit shift.", "charges_and_bond_orders": "Intrinsic charges and spin populations come from the DFT code's own form of intrinsic atomic orbitals, and bond orders are Wiberg–Mayer indices in similar orbitals.", "spin_orbit_coupling": "Only degenerate radicals' first-order lowering is counted, from their PBE0 orbitals, or for a free atom from the DFT code's built-in PBE atom."}, "check_against_measurements": "This reaction counts as unchecked, as the check had too few cases like it. On 20 measured enthalpies of splitting dimers (halides of Li, Na, K, Al, Ga, In, Sn and Fe, and Al2Me6), ωB97M-V is off by a mean of 5 kJ/mol (3.1%), and passes the marks that were set beforehand.", "check_of_the_search": "Of 139 random reactions that were searched again, with 2.5 times the effort and other random starts, 0 of 263 species and 2 of 32 saddles came out over 4 kJ/mol lower. The largest fall in a barrier was 41 kJ/mol (13%). The reaction enthalpies moved by a mean of 0.1 kJ/mol (0.04%). That leaves out 1 whose repeat hadn't ended.", "doubts": ["Some of these results are doubtful; see the notes after them."], "products_less_reactants": {"enthalpy_at_298_K_kJ_per_mol": {"ωB97M-V": 167.0, "PBE0-D3(BJ)": 165.4, "r²SCAN-D4": 162.1, "ωB97M(2)": 173.3, "CCSD(T)": 194.0}, "agreement": "The 5 values agree on its sign. They span 32 kJ/mol, or 19% of ωB97M-V's.", "its_parts_kJ_per_mol": {"ωB97M-V electronic energy": 175.8, "spin–orbit shift": 0.0, "PBE0-D3(BJ) zero-point energy": -9.5, "heating to 298 K": 0.7}, "PBE0-D3(BJ)_entropy_at_298_K_J_per_mol_K": 198, "ωB97M-V_Gibbs_energy_at_1_bar_kJ_per_mol": {"298 K": 108, "500 K": 67, "700 K": 26}, "D3(BJ)_dispersion's_part_of_PBE0's_value_kJ_per_mol": 41.0}, "ceilings_on_the_rate": {"method": "A rough ceiling, as no path was searched: the equilibrium constant, times the rate at which the two products would rejoin if every collision of hard spheres 5 Å across did so, and at most kT/h. A barrier to rejoining, a change of spin or the need to line up makes the real rate lower, perhaps by powers of ten. It's the forward rate alone, in the high-pressure limit, so a small molecule at a reactor's pressure can be far slower, and a surface far faster. The rates aren't checked against measurements, and an error of 10 kJ/mol changes one 8-fold at 300 °C. The methods share their entropies, whose error can be tenfold too, and isn't in the spread.", "200 °C": {"log10_of_the_rate_per_s": {"ωB97M-V": 1.3, "PBE0-D3(BJ)": 1.5, "r²SCAN-D4": 1.9, "ωB97M(2)": 0.6, "CCSD(T)": -1.6}, "spread_across_methods_in_powers_of_ten": 3.5, "in_ωB97M-V": {"set_by": "the products' parting", "ΔH_kJ_per_mol": 164, "log10_of_the_prefactor_of_exp(−ΔH/RT)_per_s": 19.5}}, "300 °C": {"log10_of_the_rate_per_s": {"ωB97M-V": 4.5, "PBE0-D3(BJ)": 4.7, "r²SCAN-D4": 5.0, "ωB97M(2)": 4.0, "CCSD(T)": 2.1}, "spread_across_methods_in_powers_of_ten": 2.9, "in_ωB97M-V": {"set_by": "the products' parting", "ΔH_kJ_per_mol": 163, "log10_of_the_prefactor_of_exp(−ΔH/RT)_per_s": 19.4}}, "400 °C": {"log10_of_the_rate_per_s": {"ωB97M-V": 6.8, "PBE0-D3(BJ)": 6.9, "r²SCAN-D4": 7.2, "ωB97M(2)": 6.3, "CCSD(T)": 4.7}, "spread_across_methods_in_powers_of_ten": 2.5, "in_ωB97M-V": {"set_by": "the products' parting", "ΔH_kJ_per_mol": 161, "log10_of_the_prefactor_of_exp(−ΔH/RT)_per_s": 19.3}}}, "species": [{"species": "[ZnCl(NEt2)]2", "name": "chloro(diethylamido)zinc dimer", "formula": "C8H20Cl2N2Zn2", "spin": "singlet", "starts_relaxed": {"by the learned potential": 80, "by DFT, until clearly higher": 2}, "in_PBE0-D3(BJ)": {"bonds_to_the_centre": [{"ligand": "Cl", "count": 2, "distances_Å": {"Zn–Cl": 2.127}, "bond_order": 0.44, "relaxed_force_constant_N_per_m": 211, "ligand's_intrinsic_charge_e": -0.72}, {"ligand": "NEt2", "count": 2, "binds": "bridging", "distances_Å": {"Zn–N": [2.016, 2.017]}, "sum_of_those_bonds'_orders": 0.58, "ligand's_intrinsic_charge_e": -0.62}], "angles_degrees": {"Cl–Zn–N": [133], "N–Zn–N": [94]}, "distance_between_the_centres_Å": 2.738, "bond_order_between_the_centres": 0.0, "centre's_charge_e": {"intrinsic": 1.35, "Bader": 1.12}, "dipole_moment_D": 1.02, "highest_filled_level_eV": -6.97, "orbital_gap_eV": 6.36, "zero_point_energy_kJ_per_mol": 739.9, "entropy_at_298_K_J_per_mol_K": 627, "strongest_harmonic_infrared_bands_[cm⁻¹,km/mol]": [[391, 88], [1160, 93], [2996, 131], [3022, 65], [3132, 93]], "atoms_Å": "Zn 0.000 0.000 0.000; Cl 0.994 1.867 0.225; C -2.193 -0.450 -2.333; C -2.789 -0.143 -0.979; N -1.935 -0.549 0.136; C -2.603 -0.191 1.388; C -1.805 -0.567 2.613; H -2.005 -1.521 -2.461; H -2.877 -0.149 -3.128; H -1.255 0.090 -2.494; H -2.988 0.935 -0.910; H -3.763 -0.642 -0.891; H -2.796 0.890 1.397; H -3.585 -0.683 1.428; H -2.340 -0.281 3.519; H -1.634 -1.646 2.667; H -0.837 -0.057 2.636; Zn -1.241 -2.440 0.027; Cl -2.189 -4.320 0.344; C 1.389 -2.174 1.951; C 1.688 -2.395 0.487; N 0.641 -1.868 -0.390; C 1.021 -2.045 -1.799; C 0.970 -3.481 -2.293; H 1.291 -1.110 2.185; H 2.196 -2.568 2.569; H 0.471 -2.686 2.254; H 1.823 -3.468 0.313; H 2.642 -1.913 0.232; H 2.029 -1.637 -1.948; H 0.355 -1.441 -2.421; H 1.217 -3.520 -3.356; H -0.027 -3.910 -2.161; H 1.678 -4.122 -1.768"}}, {"species": "ZnCl(NEt2)", "name": "chloro(diethylamido)zinc", "formula": "C4H10ClNZn", "spin": "singlet", "starts_relaxed": {"by the learned potential": 32, "by DFT, until clearly higher": 1}, "in_PBE0-D3(BJ)": {"bonds_to_the_centre": [{"ligand": "Cl", "count": 1, "distances_Å": {"Zn–Cl": 2.078}, "bond_order": 0.48, "relaxed_force_constant_N_per_m": 257, "ligand's_intrinsic_charge_e": -0.69}, {"ligand": "NEt2", "count": 1, "distances_Å": {"Zn–N": 1.798}, "bond_order": 0.54, "relaxed_force_constant_N_per_m": 356, "ligand's_intrinsic_charge_e": -0.64}], "angles_degrees": {"Cl–Zn–N": [180]}, "centre's_charge_e": {"intrinsic": 1.33, "Bader": 1.08}, "dipole_moment_D": 2.65, "highest_filled_level_eV": -6.04, "orbital_gap_eV": 5.47, "zero_point_energy_kJ_per_mol": 365.2, "entropy_at_298_K_J_per_mol_K": 412, "strongest_harmonic_infrared_bands_[cm⁻¹,km/mol]": [[1231, 88], [1246, 66], [2956, 221], [2962, 96], [3128, 56]], "atoms_Å": "Zn 0.000 0.000 0.000; Cl -0.305 -1.240 1.639; C 1.632 2.487 0.026; C 1.063 2.262 -1.357; N 0.261 1.071 -1.420; C -0.313 0.798 -2.710; C -1.144 -0.466 -2.704; H 0.833 2.598 0.766; H 2.273 1.652 0.328; H 2.239 3.393 0.065; H 1.890 2.206 -2.082; H 0.465 3.141 -1.648; H -0.943 1.643 -3.034; H 0.480 0.705 -3.469; H -1.575 -0.664 -3.686; H -1.973 -0.387 -1.993; H -0.535 -1.334 -2.433"}}], "notes_on_the_results": {"doubts": ["ωB97M-V's reaction energy is 27 kJ/mol below CCSD(T)'s 203 (both electronic), so the main value is unsure."], "remarks": ["The dimer is bridged by 2 NEt2."]}, "run_times": ["search over shapes, conformers and spins, with the learned potential OrbMol-v2, 2 runs (17 to 34 atoms): 74 to 507 s each on 4 vCPUs (AMD EPYC).", "PBE0-D3(BJ) relaxations and vibrations, in the DFT code (34 atoms): 714 s on 16 vCPUs (AMD EPYC).", "single points in four functionals, with PBE0's charges and bond orders, in the DFT code (34 atoms): 274 s on 16 vCPUs (AMD EPYC).", "PBE0-D3(BJ) relaxations and vibrations, in the DFT code (17 atoms): 131 s on 8 vCPUs (AMD EPYC).", "single points in four functionals, with PBE0's charges and bond orders, in the DFT code (17 atoms): 101 s on 8 vCPUs (AMD EPYC).", "CCSD(T) in a triple-zeta basis, and MP2 in a quadruple-zeta one, in the DFT code (34 atoms): 143 s on one H200.", "CCSD(T) in a triple-zeta basis, and MP2 in a quadruple-zeta one, in the DFT code (17 atoms): 412 s on 16 vCPUs (AMD EPYC)."]}